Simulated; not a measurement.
{"formula": "B4C", "space_group": "Cm", "property": "spin–orbit splittings at the band edges", "method": {"name": "r²SCAN with spin–orbit coupling", "program": "dft", "known_error": "In our tests on 11 semiconductors with no atom heavier than tellurium, r²SCAN's split-off energies were typically 5% under the measured ones (in Carrier and Wei, arXiv:cond-mat/0403409), while its gaps are usually too narrow, and its spin splittings have had only one test against measurement (Sakano et al., arXiv:1205.3005)."}, "notes": ["The bands, and so the gap, were made self-consistent with spin–orbit coupling, with no atom moved.", "Coordinates of k are in the reciprocal axes of the conventional cell.", "The remaining notes are on the crystal's structure and ground state.", "The gap in r²SCAN is typically 20 to 30% too narrow, by our tests."], "structure": {"cell": {"a": 8.753, "b": 5.594, "c": 5.045, "beta": 118.8}, "sites": [["B", "2a", 0, 0, 0], ["B", "2a", 0.1852, 0, 0.6568], ["B", "2a", 0.3834, 0, 0.6312], ["B", "2a", 0.6939, 0, 0.8083], ["B", "4b", 0.0249, 0.1625, 0.324], ["B", "4b", 0.1327, 0.2568, 0.1185], ["B", "4b", 0.2509, 0.2543, 0.5141], ["B", "4b", 0.3566, 0.161, 0.304], ["C", "2a", 0.1965, 0, 0.9944], ["C", "2a", 0.5729, 0, 0.9232], ["C", "2a", 0.8177, 0, 0.701]], "relaxed_in": "r²SCAN", "starting_structure": "a calculated one from the Alexandria database"}, "values": {"r²SCAN_gap_without_the_coupling_eV": 3.22, "r²SCAN_gap_with_the_coupling_eV": 3.22, "valence_top_at": "zone-boundary point k = (1, 0, 0)", "conduction_bottom_at": "zone-boundary point k = (0, 0, 0.5)", "valence_spin_splitting_meV": 0, "valence_spin_splitting_coefficient_α_eV_Å": "under 0.05", "conduction_spin_splitting_meV": 0, "conduction_spin_splitting_coefficient_α_eV_Å": "under 0.05"}, "measured": ["Measured on B4C (R-3m): band gap 2.09 eV (boron carbide, exact stoichiometry not stated; later revised value).", "Measured on B4C (rhombohedral, R-3m): band gap 2.1 eV (298 K, listed as direct)."], "ground_state": {"method": "r²SCAN", "program": "dft", "energy_above_hull_meV_per_atom": 0, "magnetic_order": "none"}, "notes_on_the_results": {"notes": ["Without the coupling, neither edge is a threefold level that lies clear of the other bands, so no split-off energy is given.", "Spins at the valence edge: the band's two branches lie within 1 meV of each other. Near the zone-boundary point k = (1, 0, 0) they have no splitting that is linear in k, or one with a coefficient under 0.05 eV Å.", "Spins at the conduction edge: the band's two branches lie within 1 meV of each other. Near the zone-boundary point k = (0, 0, 0.5) they have no splitting that is linear in k, or one with a coefficient under 0.05 eV Å."]}, "run_times": {"this_property": ["r²SCAN+SOC single point with band energies (15 atoms, 80 k-points, with a search for the band edges): 80 s on 16 vCPUs (AMD EPYC)."]}}